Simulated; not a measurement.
{"material": "amorphous Si₃₀Ge₁₈Te₃₆Se₁₆", "nominal_atomic_percent": {"Ge": 18.0, "Se": 16.0, "Si": 30.0, "Te": 36.0}, "how_its_cells_were_made": "A learned potential (a NEP) cooled 6 melts of about 100 atoms (starting temperature 1200 K) at 0.7 K/ps, under 0.3 GPa, and another, PET-MAD, annealed them. VASP, in r²SCAN+rVV10 without spin, then relaxed each glass's atoms and volume at 0 K. The melts were cooled under a load, which was chosen to bring six trial glasses near their measured densities. So fast a quench leaves more disorder than a real glass has, and the composition may really crystallise or unmix.", "cell": "Number 6 of 6. One cell's values scatter about the glass's.", "atoms_in_the_cell": {"Ge": 18, "Se": 16, "Si": 30, "Te": 36}, "structure": {"method": "A learned potential's quench, last relaxed in r²SCAN+rVV10 by our DFT code.", "cubic_cell_side_angstrom": 14.547, "positions_angstrom": {"Ge": [[13.33, 12.84, 4.44], [8.67, 7.89, 7.68], [8.61, 8.11, 12.25], [6.86, 10.23, 4.57], [10.25, 5.33, 10.57], [12.93, 1.07, 11.47], [8.67, 5.76, 6.28], [10.08, 13.3, 13.55], [6.22, 10.4, 1.41], [9.68, 9.85, 1.2], [0.81, 0.52, 11.53], [10.86, 7.66, 11.28], [2.61, 10.32, 14.14], [3.6, 12.72, 11.14], [10.88, 14.2, 11.36], [7.8, 6.16, 10.95], [2.84, 13.42, 5.21], [1.74, 6.37, 5.25]], "Se": [[0.43, 10.29, 6.9], [0.66, 7.31, 9.2], [11.89, 14.21, 0.22], [7.85, 13.38, 14.41], [13.67, 2.49, 4.08], [3.54, 10.49, 10.23], [0.9, 13.87, 13.53], [12.17, 6.34, 1.88], [1.78, 3.25, 11.59], [9.88, 11.35, 6.1], [12.51, 9.22, 4.02], [3.56, 6.44, 11.34], [9.67, 2.64, 1.68], [10.54, 11.92, 2.51], [12.18, 9.08, 7.78], [1.3, 2.96, 7.52]], "Si": [[6.92, 12.01, 12.78], [4.65, 12.16, 2.07], [6.59, 2.78, 6.88], [11.21, 6.33, 14.37], [2.59, 12.04, 3.24], [10.41, 8.81, 9.21], [13.96, 3.24, 6.22], [2.94, 4.88, 12.92], [2.62, 9.81, 6.45], [7.05, 3.18, 4.61], [11.88, 8.68, 1.85], [12.58, 7.7, 13.03], [8.07, 10.04, 6.67], [2.86, 12.65, 13.47], [0.04, 6.49, 12.68], [8.63, 10.55, 12.0], [12.1, 2.34, 9.64], [12.85, 2.95, 12.98], [14.21, 9.32, 8.85], [2.7, 9.86, 4.12], [10.54, 10.39, 4.13], [9.33, 2.77, 3.99], [11.66, 1.43, 1.69], [3.13, 2.91, 6.14], [9.34, 10.87, 9.79], [14.28, 4.36, 11.79], [4.26, 0.88, 5.45], [1.56, 7.61, 11.3], [12.33, 0.57, 3.79], [1.93, 9.87, 11.76]], "Te": [[13.62, 2.83, 0.79], [13.68, 9.39, 0.13], [4.95, 8.81, 3.41], [5.05, 4.07, 13.98], [1.26, 8.0, 3.24], [0.36, 12.47, 2.21], [1.47, 5.89, 0.13], [13.1, 4.66, 9.6], [6.02, 13.67, 11.09], [6.49, 3.95, 11.66], [8.8, 8.58, 3.68], [10.6, 4.86, 4.76], [6.59, 12.74, 3.7], [5.42, 1.74, 3.3], [9.69, 1.78, 10.39], [10.57, 4.16, 13.09], [8.52, 3.81, 8.09], [0.55, 14.14, 6.07], [2.2, 14.23, 9.54], [12.14, 1.78, 7.24], [6.1, 0.34, 7.13], [4.45, 14.03, 0.37], [6.6, 5.67, 4.65], [9.94, 0.49, 4.8], [14.2, 10.73, 10.94], [13.8, 5.79, 5.9], [2.81, 4.31, 4.04], [5.31, 10.01, 13.37], [6.51, 7.38, 9.02], [10.83, 10.85, 13.23], [8.8, 7.07, 0.11], [7.2, 11.43, 8.57], [4.07, 11.81, 6.95], [3.54, 7.51, 6.92], [11.22, 12.53, 9.4], [4.62, 4.03, 7.81]]}}, "density": {"method": "The volume that VASP's r²SCAN+rVV10 gave after the learned potential's quench.", "known_error": "It was about 4% under the measured density in 32 chalcogenide glasses and films.", "g_per_cm3": 4.32}, "thermal_conductivity": {"method": "Calculated by the harmonic theory of Allen and Feldman, in r²SCAN+rVV10 without spin, by our plane-wave PAW DFT code. That relaxed the cell's atoms again at its volume, to 0.003 eV/Å, and found its force constants by perturbation theory, at 300 eV and Γ. They were interpolated to 4×4×4 wavevectors, with the long-ranged forces of the Born charges. A mode's diffusivity sums its couplings to the others by the heat flux, and we gave that sum's delta function a Gaussian's standard deviation of 0.44 meV, which is four spacings of the lower half of the modes. The modes have Bose–Einstein statistics, and the structure is frozen at every temperature. Anharmonicity, the long free paths of sound waves, any electrons' heat and a film's interfaces are left out.", "known_error": "It usually reads low, and it failed its check on changes. For about 35 chalcogenide glasses and films at room temperature, it gave a median of about 0.75 of the measured value, and 0.6 to 1.15 for eight in ten. Most bulk selenides read about 0.7, as did Ge₂Sb₂Te₅, the best-measured film, while one laboratory's films and two Te-rich glasses mostly read high. It followed the changes among bulk Ge–Ga–Se glasses, but among like tellurides it did worse than assuming none. Other temperatures are unchecked, and many such glasses soften or crystallise below 600 K.", "at_300_k_w_per_m_k": 0.147, "along_x_y_and_z_at_300_k_w_per_m_k": [0.154, 0.141, 0.145], "by_temperature_w_per_m_k": {"100 K": 0.131, "150 K": 0.14, "200 K": 0.143, "250 K": 0.146, "300 K": 0.147, "400 K": 0.148, "500 K": 0.149, "600 K": 0.149}}, "dielectric_response": {"method": "Perturbation theory in r²SCAN+rVV10 by our DFT code, on one shifted k-point, with the ions' part from the harmonic modes at Γ. One soft mode can dominate that part in a cell.", "known_error": "These weren't checked against measurements, and defect levels in a quenched cell's gap can inflate them. In 99 chalcogenide cells the electronic constant was a median 6% above that of a method in VASP, and the static one 9%. In this cell, the program warned that the k-points may be too few for this response.", "electronic_dielectric_constant": 10.3, "static_dielectric_constant": 13.7, "mean_born_charges_e": {"Ge": 1.3, "Se": -1.61, "Si": 1.41, "Te": -1.11}}, "run_times": ["r²SCAN+rVV10 relaxation, perturbation theory with a field and Allen–Feldman sums in our DFT code (100 atoms): 972 s on 16 vCPUs (AMD EPYC)."]}